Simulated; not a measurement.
{"material": "Au(111) on Si₃N₄(0001) (β-silicon nitride structure)", "family": "metal films on covalent crystals", "design": {"metal": "Au(111)", "substrate": "Si3N4(0001)"}, "interface": "Au(111) on Si₃N₄(0001) (β-silicon nitride structure)", "metal_structure": "fcc", "model": "A clean film on a clean face, at 0 K. It is strained to a common cell with at least six of its atoms to a layer, and never to a smaller one or a multiple of that, even where the two lattices match, so it usually meets the face at many different sites. The work of adhesion is the work to part them, or twice the metal's surface energy if that is less. The contact angle follows from it by the Young–Dupré equation.", "method": "r²SCAN+rVV10 with PAW at 450 eV, in the DFT code. The learned potential PET-MAD searched for the face's reconstruction and the film's placing, and DFT relaxed the lowest that it found, with the ceramic's lower half held and the film's outer layers rigid. There is no dipole correction. Each material's crystal and surface energy, and an insulator's band edges, were calculated once beforehand, and aren't among this design's timed runs.", "check_against_measurements": {"summary": "This method failed its check. The work of adhesion was compared with published wetting, mostly read at second hand. Nearly all is of liquid drops, whose works were divided by 0.78, the median ratio of the liquids' measured tensions to the calculated surface energies. On 27 pairs, changes were 0.65 J/m² off, where 0.45 was allowed and predicting none gives 0.61, and the values were 0.7 J/m² too high on average, perhaps because the measured faces were oxidised. Changes of metal on one crystal were 0.44 off, against 0.70, and changes of crystal 0.92, against 0.36. The angle was not scored, and the height and the barrier are unchecked. Only six of the listed crystals were compared, and no film of Sb, Bi or a compound.", "properties": {}}, "work_of_adhesion_J_per_m2": 0.94, "work_to_part_J_per_m2": 0.94, "work_to_part_before_sides_relax_J_per_m2": 1.35, "work_to_part_by_PET_MAD_J_per_m2": 0.37, "given_back_as_sides_relax_J_per_m2": {"film": 0.06, "ceramic": 0.36}, "contact_angle_degrees": 103, "metal_surface_energy_J_per_m2": 1.22, "ceramic_surface_energy_mean_of_both_faces_J_per_m2": 3.14, "first_layer_above_highest_ceramic_atom_angstrom": 2.09, "first_layer_to_nearest_ceramic_atom": {"Au–Si": {"least_angstrom": 2.4, "mean_angstrom": 3.27, "film_atoms": 7, "film_atoms_near_the_least": 1, "near_means_within_angstrom": 0.35}, "Au–N": {"least_angstrom": 2.18, "mean_angstrom": 2.97, "film_atoms": 7, "film_atoms_near_the_least": 1, "near_means_within_angstrom": 0.35}}, "in_the_top_angstrom_of_a_cell_of_the_bare_face": "4 N and 3 Si", "area_angstrom2": 50.0, "film_principal_strains": [-0.0099, -0.0099], "angle_as_laid_between_film_shortest_in_plane_bond_and_face_shortest_repeat_degrees": 19.1, "k_mesh": [4, 4, 1], "electron_barrier_with_HSE06_edges_eV": 4.24, "ceramic_HSE06_gap_on_its_mesh_eV": 5.77, "barrier_range_over_the_middle_atoms_eV": 0.65, "barrier_definition": "The bulk's HSE06 conduction edge, lined up on the electrostatic potential at the slab's middle atoms, less the slab's r²SCAN+rVV10 Fermi level. The range is the span of those atoms' line-ups. That span is between single sites of a thin, relaxed slab, and isn't the mean's error. In 173 test designs the innermost atoms alone moved the mean by at most about 0.25 eV.", "bulk_HSE06_and_r2SCAN_edges_seconds_on_16_CPUs": 40, "structure_relaxed_by_PET_MAD": {"cell_angstrom": [[7.595, 0.0, 0.0], [-3.798, 6.578, 0.0], [0.0, 0.0, 28.692]], "elements": ["Si", "Si", "Si", "N", "N", "N", "N", "Si", "Si", "Si", "N", "N", "N", "N", "Si", "Si", "Si", "N", "N", "N", "N", "Si", "Si", "Si", "N", "N", "N", "N", "Si", "Si", "Si", "N", "N", "N", "N", "Si", "Si", "Si", "N", "N", "N", "N", "Au", "Au", "Au", "Au", "Au", "Au", "Au", "Au", "Au", "Au", "Au", "Au", "Au", "Au", "Au", "Au", "Au", "Au", "Au", "Au", "Au", "Au", "Au", "Au", "Au", "Au", "Au", "Au"], "positions_angstrom": [[-2.221, 4.94, 6.086], [-0.219, 2.885, 6.134], [3.218, 6.413, 6.392], [1.299, 0.071, 6.286], [6.45, 1.471, 6.015], [3.501, 4.756, 5.941], [-0.791, 4.268, 5.5], [5.332, 1.457, 7.413], [3.554, 3.791, 7.425], [2.172, 1.129, 7.339], [1.731, 6.329, 7.454], [-2.39, 4.229, 7.655], [1.021, 2.484, 7.339], [3.681, 2.038, 7.194], [-1.591, 5.059, 8.875], [0.212, 2.671, 8.875], [1.379, 5.426, 8.875], [2.391, 0.204, 8.875], [6.223, 1.969, 8.875], [2.779, 4.405, 8.875], [0.0, 4.385, 8.875], [5.402, 1.505, 10.292], [3.648, 3.842, 10.337], [2.37, 1.175, 10.345], [1.514, 6.334, 10.376], [-2.39, 4.626, 10.372], [1.053, 2.283, 10.305], [3.806, 2.115, 10.266], [-1.532, 5.139, 11.825], [0.246, 2.838, 11.758], [1.688, 5.412, 11.868], [2.042, 0.276, 11.762], [6.2, 2.34, 11.521], [2.824, 4.063, 11.881], [0.127, 4.568, 12.032], [6.075, 1.643, 13.084], [3.833, 3.807, 13.387], [0.6, 0.177, 12.851], [2.55, 6.513, 12.913], [-2.616, 5.117, 13.229], [0.317, 1.87, 13.247], [4.671, 2.328, 13.717], [5.529, 4.936, 15.962], [2.737, 4.016, 15.536], [7.68, 3.028, 15.935], [3.31, 6.759, 16.014], [8.19, 5.841, 15.934], [1.105, 8.667, 15.917], [6.001, 7.734, 15.94], [7.107, 4.598, 18.38], [4.384, 3.664, 18.331], [9.295, 2.739, 18.349], [4.947, 6.486, 18.416], [2.229, 5.505, 18.368], [2.749, 8.367, 18.354], [7.671, 7.438, 18.366], [8.746, 4.287, 20.824], [6.034, 3.348, 20.824], [3.321, 2.408, 20.824], [6.576, 6.167, 20.824], [3.864, 5.227, 20.824], [4.406, 8.046, 20.824], [1.694, 7.106, 20.824], [5.492, 4.914, 23.192], [2.779, 3.974, 23.192], [7.662, 3.035, 23.192], [3.322, 6.793, 23.192], [8.204, 5.854, 23.192], [1.151, 8.672, 23.192], [6.034, 7.733, 23.192]]}, "structure_relaxed_by_DFT": {"cell_angstrom": [[7.595, 0.0, 0.0], [-3.798, 6.578, 0.0], [0.0, 0.0, 28.692]], "elements": ["Si", "Si", "Si", "N", "N", "N", "N", "Si", "Si", "Si", "N", "N", "N", "N", "Si", "Si", "Si", "N", "N", "N", "N", "Si", "Si", "Si", "N", "N", "N", "N", "Si", "Si", "Si", "N", "N", "N", "N", "Si", "Si", "Si", "N", "N", "N", "N", "Au", "Au", "Au", "Au", "Au", "Au", "Au", "Au", "Au", "Au", "Au", "Au", "Au", "Au", "Au", "Au", "Au", "Au", "Au", "Au", "Au", "Au", "Au", "Au", "Au", "Au", "Au", "Au"], "positions_angstrom": [[-2.221, 4.94, 6.086], [-0.219, 2.885, 6.134], [3.218, 6.413, 6.392], [1.299, 0.071, 6.286], [6.45, 1.471, 6.015], [3.501, 4.756, 5.941], [-0.791, 4.268, 5.5], [5.332, 1.457, 7.413], [3.554, 3.791, 7.425], [2.172, 1.129, 7.339], [1.731, 6.329, 7.454], [-2.39, 4.229, 7.655], [1.021, 2.484, 7.339], [3.681, 2.038, 7.194], [-1.591, 5.059, 8.875], [0.212, 2.671, 8.875], [1.379, 5.426, 8.875], [2.391, 0.204, 8.875], [6.223, 1.969, 8.875], [2.779, 4.405, 8.875], [0.0, 4.385, 8.875], [5.405, 1.511, 10.288], [3.641, 3.842, 10.328], [2.372, 1.171, 10.347], [1.506, 6.338, 10.378], [-2.399, 4.622, 10.371], [1.056, 2.277, 10.307], [3.805, 2.112, 10.278], [-1.537, 5.119, 11.823], [0.259, 2.843, 11.753], [1.687, 5.414, 11.867], [2.044, 0.261, 11.765], [6.214, 2.346, 11.508], [2.816, 4.068, 11.869], [0.13, 4.57, 12.038], [6.08, 1.637, 13.056], [3.799, 3.779, 13.389], [0.609, 0.165, 12.849], [2.557, 6.513, 12.906], [-2.632, 5.096, 13.222], [0.32, 1.862, 13.238], [4.688, 2.32, 13.702], [5.502, 4.923, 15.811], [2.683, 3.988, 15.506], [7.626, 3.019, 15.812], [3.275, 6.739, 15.913], [8.145, 5.818, 15.827], [1.068, 8.608, 15.858], [5.942, 7.712, 15.842], [7.065, 4.587, 18.222], [4.344, 3.671, 18.168], [9.267, 2.734, 18.198], [4.913, 6.483, 18.258], [2.194, 5.5, 18.228], [2.725, 8.364, 18.221], [7.64, 7.426, 18.23], [8.735, 4.322, 20.606], [6.023, 3.382, 20.606], [3.31, 2.442, 20.606], [6.565, 6.201, 20.606], [3.853, 5.261, 20.606], [4.395, 8.08, 20.606], [1.683, 7.141, 20.606], [5.48, 4.948, 22.973], [2.768, 4.008, 22.973], [7.65, 3.069, 22.973], [3.31, 6.827, 22.973], [8.193, 5.888, 22.973], [1.14, 8.707, 22.973], [6.023, 7.767, 22.973]]}, "run_times": ["search of a film's placings with PET-MAD (70 atoms): 48 s on 16 vCPUs (AMD EPYC).", "r²SCAN+rVV10 relaxation of a slab, 5 runs (28 to 70 atoms): 96 to 353 s each on 16 vCPUs (Intel Xeon).", "r²SCAN+rVV10 levels of a slab (70 atoms): 90 s on 16 vCPUs (Intel Xeon)."]}